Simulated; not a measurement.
{"title": "Cu dissolved in TiAl₃", "series": ["Cu in intermetallic compounds, on a host atom's site", "Guests in TiAl₃, on the Al site", "Guests in TiAl₃, on the Ti site"], "method": "Plane-wave PAW DFT in our DFT code, in a neutral periodic cell of the ideal crystal, of fixed size, at 0 K, with no zero-point energy or spin–orbit coupling. The learned potential PET-MAD-S 1.6 proposed starting structures, and gives none of the values. r²SCAN relaxed them with quicker settings: a 2×2×2 k-mesh, a smearing of 0.2 eV, coarser grids, larger cores for a host's late metals, and plane waves that fade out around 390 eV. r²SCAN's energies are single points at those structures, on a 6×6×5 mesh (interpolated from a coarser one) with that cutoff at 450 eV and a search for lower electronic and magnetic states, and are extrapolated from a smearing of 0.1 eV to none. PBEsol, RPBE and optB86b-vdW gave single points on the coarse mesh, with spin only where r²SCAN has moments and with those structures stretched to each one's own lattice, and take r²SCAN's correction for the mesh.", "definitions": "A solution energy is that of putting one guest atom in the crystal, and is positive where that costs energy. The guest comes from face-centred cubic Cu. A removed host atom goes to a reservoir at either of two limits. Each is where the host meets that pure element (hexagonal close-packed Ti; face-centred cubic Al) or, if that comes first, where the other element's vacancies cost nothing. Each method has its own limits, which are named as in r²SCAN. These are outer bounds, which ignore antisites, the host's other compounds and any that the guest would form. A relaxation volume is by how much the defect would swell the crystal at a fixed shape (which the bulk modulus also assumes), from the cell's pressure. The strain energy is roughly what that swelling would take off the solution energy, and hasn't been taken off. A route's highest saddle includes the making of any vacancy, and so is its activation energy in equilibrium, along its easiest direction. Routes and sites that aren't listed aren't compared, and may be lower.", "known_errors": "These solution energies haven't been checked against measurements. In compounds, activation energies were on average 51% off the measured ones, and 9 of 10 were too high. That misses our mark for the values. In tests, a final mesh 1.6 times as dense moved 9 solution energies by 0.03 eV on average (0.9% of their size, and 0.06 eV at most). Cells of twice the size moved 15 solution energies by 0.05 eV on average (1.4% of their size, and 0.19 eV at most). VASP in our DFT code's place moved 9 solution energies by 0.01 eV on average (0.3% of their size, and 0.03 eV at most).", "doubts": ["Some of these results are doubtful; see the notes after them."], "host": {"name": "TiAl₃", "structure": "TiAl₃ type", "space_group": "I4/mmm (139)", "r²SCAN lattice constants, Å": [3.825, 3.825, 8.56], "r²SCAN bulk modulus, GPa": 115, "supercell": "108 sites, at least 11.48 Å from their images", "formation energy, eV per atom": {"r²SCAN": -0.43, "PBEsol": -0.4, "RPBE": -0.39, "optB86b-vdW": -0.4}, "r²SCAN mean Bader charges, e": {"Ti": 0.9, "Al": -0.3}, "r²SCAN chemical potentials, in eV from the pure elements'": {"Ti-rich": {"Ti": 0.0, "Al": -0.58}, "Al-rich": {"Ti": -1.74, "Al": 0.0}}}, "sites": {"on the Ti site": {"solution energy, eV": {"against pure Ti": {"r²SCAN": 2.15, "PBEsol": 2.0, "RPBE": 1.86, "optB86b-vdW": 1.97}, "Ti-rich": {"r²SCAN": 2.15, "PBEsol": 2.0, "RPBE": 1.86, "optB86b-vdW": 1.97}, "Al-rich": {"r²SCAN": 0.42, "PBEsol": 0.39, "RPBE": 0.31, "optB86b-vdW": 0.36}}, "agreement": "r²SCAN, PBEsol, RPBE and optB86b-vdW put its value against pure Ti from 1.86 to 2.15 eV, a spread of 13% of r²SCAN's value.", "in r²SCAN": {"guest's nearest atoms' distances, Å": {"Al": [2.64, 2.65, 2.66, 2.67, 2.88, 2.88, 2.9, 2.9, 2.9, 2.91, 2.93, 2.93]}, "guest's Bader charge, e": -0.69, "guest's Bader volume, Å³": 17.2, "guest's moment, μB": 0.0, "relaxation volume, Å³": -2.8, "those distances in the perfect crystal, Å": {"Al": [2.71, 2.71, 2.71, 2.71, 2.87, 2.87, 2.87, 2.87, 2.87, 2.87, 2.87, 2.87]}, "guest's distance from the site, Å": 0.03, "largest move of a host atom, Å": 0.05, "strain energy of the fixed cell, eV": 0.0, "atoms around the guest (x y z from it, Å)": "Al -1.87 -1.86 -0.02; Al 1.89 -1.86 -0.02; Al -1.87 1.90 -0.02; Al 1.89 1.89 -0.02; Al 0.01 -1.93 2.13; Al -1.94 0.02 2.13; Al 1.96 0.02 2.13; Al 0.01 1.97 2.13; Al 0.01 -1.93 -2.17; Al -1.94 0.02 -2.17; Al 1.97 0.02 -2.17; Al 0.01 1.97 -2.17"}}, "on the Al site": {"solution energy, eV": {"against pure Al": {"r²SCAN": 0.8, "PBEsol": 0.71, "RPBE": 0.66, "optB86b-vdW": 0.72}, "Ti-rich": {"r²SCAN": 0.22, "PBEsol": 0.17, "RPBE": 0.14, "optB86b-vdW": 0.18}, "Al-rich": {"r²SCAN": 0.8, "PBEsol": 0.71, "RPBE": 0.66, "optB86b-vdW": 0.72}}, "agreement": "r²SCAN, PBEsol, RPBE and optB86b-vdW put its value against pure Al from 0.66 to 0.80 eV, a spread of 18% of r²SCAN's value.", "in r²SCAN": {"guest's nearest atoms' distances, Å": {"Al": [2.63, 2.63, 2.63, 2.63, 2.78, 2.78, 2.78, 2.78], "Ti": [2.89, 2.89, 2.89, 2.89]}, "guest's Bader charge, e": -1.19, "guest's Bader volume, Å³": 18.1, "guest's moment, μB": 0.0, "relaxation volume, Å³": -3.2, "those distances in the perfect crystal, Å": {"Al": [2.71, 2.71, 2.71, 2.71, 2.87, 2.87, 2.87, 2.87], "Ti": [2.87, 2.87, 2.87, 2.87]}, "guest's distance from the site, Å": 0.0, "largest move of a host atom, Å": 0.09, "strain energy of the fixed cell, eV": 0.0, "atoms around the guest (x y z from it, Å)": "Al 1.86 -1.86 0.00; Al -1.86 1.86 0.00; Al -1.86 -1.86 0.00; Al 1.86 1.86 0.00; Al 0.00 -1.87 2.06; Al 1.87 0.00 -2.06; Al 0.00 1.87 2.06; Al -1.87 0.00 -2.06; Ti 0.00 -1.93 -2.15; Ti -1.94 0.00 2.15; Ti 1.94 0.00 2.15; Ti 0.00 1.94 -2.15", "each Wyckoff site's energy over the lowest, with the quicker settings, eV": [["2b", 0.38], ["4d", 0.0]]}}}, "compared": {"Ti-rich": {"lowest of these sites": {"r²SCAN": "Al site", "PBEsol": "Al site", "RPBE": "Al site", "optB86b-vdW": "Al site"}, "each route's highest saddle over the guest on its lowest site, eV": {"by Al vacancies": {"r²SCAN": 3.12, "PBEsol": 3.11, "RPBE": 2.76, "optB86b-vdW": 2.91}}}, "Al-rich": {"lowest of these sites": {"r²SCAN": "Ti site", "PBEsol": "Ti site", "RPBE": "Ti site", "optB86b-vdW": "Ti site"}, "each route's highest saddle over the guest on its lowest site, eV": {"by Al vacancies": {"r²SCAN": 4.07, "PBEsol": 3.98, "RPBE": 3.62, "optB86b-vdW": 3.8}}}}, "notes_on_the_results": {"doubts": ["The route by Al vacancies has doubts, which its own record lists."]}, "run_times": ["r²SCAN relaxation of the perfect supercell, in our DFT code (108 atoms): 36 s on 16 vCPUs (AMD EPYC).", "r²SCAN single points at the full cutoff, on the fine mesh with a search for lower electronic states, and on the coarse mesh, in our DFT code, 3 runs (108 atoms): 538 to 633 s each on 16 vCPUs (AMD EPYC).", "single points in PBEsol, RPBE, optB86b-vdW, in our DFT code, 3 runs (108 atoms): 66 to 73 s each on 8 vCPUs (AMD EPYC).", "relaxations of a reference crystal or molecule in each functional, in our DFT code, 8 runs (1 to 4 atoms): 5 to 48 s each on 8 vCPUs (AMD EPYC).", "a search for single sites' forms with the learned potential PET-MAD-S 1.6, which only proposes structures, 2 runs (108 atoms): 69 to 96 s each on 4 vCPUs (Intel Xeon).", "r²SCAN relaxations of one site, in our DFT code, 2 runs (108 atoms): 33 to 67 s each on 8 vCPUs (AMD EPYC)."]}